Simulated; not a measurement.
{"formula": "TaIr5Al4", "space_group": "P4/mmm", "property": "orbital make-up of the electronic states", "method": {"name": "r²SCAN, with Löwdin's projections of the states", "program": "our DFT code", "known_error": "In our tests on 61 crystals, our DFT code and VASP agreed within 0.05 eV on a centre and 1 point on a share nine times in ten, but another choice of orbitals often changes a share by 10 to 60% of itself, and typically moves a centre by 0.1 eV, or by 0.3 for an early metal's d and 0.7 for a metal's p."}, "notes": ["Our DFT code projects the states on free atoms' orbitals, made orthogonal by Löwdin's method, and our own script averages over energy, so counts and shares are approximate.", "A shell's centre is the mean energy of the middle 80% of its filled states, over all its element's atoms, and its marks are the means around their 10% and 90% points. Its count includes its share of the bonds, so a formally empty shell has one too.", "Energies are from the Fermi level, and states are counted down to −12 eV, or −17 for Ta 5d and Al 3p. A shell may have gaps between its marks, so its centre is a mean and needn't be a level. Weight in a distant band can pull a mark far out, and the centre too.", "Densities of states are of both spins, and are converged to about 5%, except beside narrow peaks and in dips. Those at the Fermi level are averaged over about 0.1 eV, so beside a steep edge they take in its tail.", "The rest of the states lies in shells that aren't named, such as most elements' outer s, or in no orbital, as between the atoms. Most metals' empty p shells aren't projected on, so their neighbours' counts and shares take in part of that weight.", "These states are calculated without spin–orbit coupling, which would split Ir 5d and Ta 5d."], "structure": {"cell": {"a": 2.938, "c": 16.06}, "sites": [["Ta", "1a", 0, 0, 0], ["Ir", "1d", 0.5, 0.5, 0.5], ["Ir", "2h", 0.5, 0.5, 0.1191], ["Ir", "2h", 0.5, 0.5, 0.3113], ["Al", "2g", 0, 0, 0.2129], ["Al", "2g", 0, 0, 0.4047]], "relaxed_in": "r²SCAN", "starting_structure": "a calculated one from the Alexandria database"}, "values": {"filled_shells": {"Ta 5d": {"electrons_per_atom": 3.9, "centre_eV": -2.93, "lower_mark_eV": -5.7, "upper_mark_eV": -0.5}, "Ir 5d": {"electrons_per_atom": 8.1, "centre_eV": -3.77, "lower_mark_eV": -6.4, "upper_mark_eV": -1.7}, "Al 3p": {"electrons_per_atom": 2.2, "centre_eV": -5.34, "lower_mark_eV": -9.2, "upper_mark_eV": -1.8}}, "states_at_the_fermi_level_per_eV_per_atom": 0.17, "mean_states_per_eV_per_atom_in_ranges_from_the_fermi_level": {"−1.5 to 0 eV": 0.33, "−0.3 to 0 eV": 0.21, "0 to 0.3 eV": 0.16, "0 to 1.5 eV": 0.38}, "shares_at_the_fermi_level_percent": {"Ir 5d": 42, "Ta 5d": 35, "Al 3p": 12, "the rest": 11}, "states_at_the_fermi_level_per_eV_per_atom_of_its_element": {"Ta 5d": 0.61, "Ir 5d": 0.14, "Al 3p": 0.051}}, "ground_state": {"method": "r²SCAN", "program": "our DFT code", "energy_above_hull_meV_per_atom": 0, "magnetic_order": "none"}, "notes_on_the_results": {"notes": ["Within 1.5 eV of the Fermi level the density of states, per eV and atom and averaged over about 0.1 eV, is highest (0.62) at +1.25 eV. Within 1.5 eV of the Fermi level it is lowest (0.15) at +0.25 eV."]}, "run_times": {"this_property": ["Our DFT code, r²SCAN single point with density of states (10 atoms, 432 k-points, 1,936-point k-mesh for the density of states): 16 s on 16 vCPUs (AMD EPYC)."]}}